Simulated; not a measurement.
{"series": "Core levels after a step on Ge(100)-(2×1), with one SH and one H on each dimer, and every SH on the same side of the row: MCl₄ binds at S–H and loses Cl as HCl", "what_changes": "the central atom M", "about": "These values are gathered from the members' own records, and the series may have further members that aren't given here. A pair of members is compared in the methods that have both. The methods disagree on it if two put it in opposite orders, each by more than any stated margin, and it's otherwise too close to tell if one is within that margin. Signs are counted likewise. A percentage is null where the mean size is within the margin. Agreement between methods doesn't show that they're right.", "quantities": [{"quantity": "Cl 2p3/2 binding energy from the clean face's vacuum level, in eV", "methods_and_checks": ["Plane-wave PAW DFT in VASP 6.6.1, as the difference of total energies with and without a core hole, corrected on a surface for the hole's periodic images. Each functional takes the same structure, which r²SCAN+rVV10 in our DFT code relaxed, mostly from a learned potential's proposal. Each element's binding energies are tied to one measured line, so the functionals' agreement on their size shows little, and it's their changes between members that test them. The runs have a frozen core, and on our test molecules r²SCAN's 2p shifts of Al, Si, P and S were on average 6 to 7% larger than all-electron PySCF's, by up to 0.6 eV, and some metals' were off by as large a share or more. A small shift whose initial- and final-state parts nearly cancel can be off by a larger one. A member with unlike atoms of an element gives the sort that its note names. Unless the quantity names an element, that atom can be of another element from one member to the next, as the one that binds comes first. Outside metals each face has its own zero, its vacuum level, so a change of binding energy between faces includes that of their potentials, and spectra wouldn't show it as it stands. Members can differ in their site and coverage, and their own records have the known errors."], "members": [{"member": "Hf", "note": "2p3/2 of Cl in Cl3Hf, bonded to Hf; the mean of 2 at 203.58 and 1 at 204.35 in r²SCAN; its sort is unchecked against measurements", "r²SCAN": 203.84, "HSE06": 203.85, "PBEsol": 203.83}, {"member": "Ti", "note": "2p3/2 of Cl in Cl3Ti, bonded to Ti; its own record has a doubt; its sort is unchecked against measurements. Its energy was slow to settle, probably as electrons drifted into a level that the hole pulls down, so every functional's value may include some or all of that transfer.", "r²SCAN": 204.15, "HSE06": 204.22, "PBEsol": 204.09}], "agreement": {"margin": 0.1, "all methods": {"on_each_member's_sign": {"agree": 2, "disagree": 0}, "on_each_pair's_order": {"agree": 1, "disagree": 0}}, "HSE06 against r²SCAN": {"on_each_member's_sign": {"agree": 2, "disagree": 0}, "on_each_pair's_order": {"agree": 1, "disagree": 0}, "mean_difference": 0.04, "mean_absolute_difference_as_percent_of_the_mean_size": 0.0, "mean_absolute_difference_in_changes_between_members_as_percent_of_their_mean_size": 19.4}, "PBEsol against r²SCAN": {"on_each_member's_sign": {"agree": 2, "disagree": 0}, "on_each_pair's_order": {"agree": 1, "disagree": 0}, "mean_difference": -0.035, "mean_absolute_difference_as_percent_of_the_mean_size": 0.0, "mean_absolute_difference_in_changes_between_members_as_percent_of_their_mean_size": 16.1}}}]}